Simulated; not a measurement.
{"material": "amorphous SiO₂/largely crystalline HfO₂ with an oxide layer of 75% Dy and 25% B", "family": "dipole layers between amorphous silica and largely crystalline hafnia", "design": {"dopant": "Dy", "codopant": "B", "share": 25}, "added_cations_1e14_per_cm2": {"B": 1.81, "Dy": 5.44}, "method": "Learned potentials made this structure. NEP89 quenched the two films, and PET-MAD relaxed them, and then, with every mass set to 25 u, melted the middle of the stack at 5000 K, held it at 3200 K for 4.5 ps, cooled it to 1400 K in 9 ps and then to 100 K, and relaxed it. r²SCAN in our DFT code at 500 eV (PAW, Γ point, dipole correction) then relaxed it for up to 12 steps, towards 0.12 eV/Å. Atoms tagged 0 stayed where the potentials put them, and those tagged 2 moved as one body. The undoped stacks' and crystalline oxides' values were calculated beforehand in our DFT code, with the same PAW files. A threshold shift is the vacuum step of a blank, which is the same stack with a layer of HfO₂, less this stack's. The learned potential is poor for open 4f shells, so it melted Y in place of Dy, and only the DFT relaxation tells the two apart. There Dy is trivalent, with its 4f electrons held in the core, so their levels are left out of the gap.", "check_against_measurements": "This method missed its check: for six elements, differences between mean shifts were 0.32 V off, where 0.25 was allowed and predicting no change gives 0.44. That supports a large change's direction, and not its size. The other quantities are unchecked. No measured shift was compared for B. Measured with Dy alone, in other stacks: about −0.25 V from a 1 nm cap, of which an unknown share reached the interface (Van Elshocht et al., Journal of Vacuum Science and Technology B 27, 209, 2009).", "limits": "There is no silicon channel, gate metal or fixed charge, and the layer was put at the interface by hand. The potentials have no explicit long-range electrostatics. PET-MAD's energies favour large dipoles more than r²SCAN's do, so it probably exaggerates differences between layers. The slab's free faces can set its gap. The melt's height is fixed by an assumed volume for each oxide, which the added thickness mostly repeats.", "note": "This is one small glass. Its step scatters from glass to glass by 0.6 to 1.2 V, depending on the layer, so only the mean of many is a prediction. A state's shares are as our DFT code divides it among the atoms, and another division would give other shares.", "caution": "Some of these results are doubtful; see the notes after them.", "zero_of_the_shifts": "The blank only adds HfO₂ to HfO₂, which should shift nothing, yet its vacuum step lies 0.26 ± 0.05 V from that of the stack with no layer, for an unknown cause. So the zero of these shifts is unsure by about that much, and those from the blank were mostly more negative than the measured ones. This layer's mean shift is negative from the blank and positive from the stack with no layer, so the calculation doesn't show which way it moves a threshold.", "threshold_shift_of_all_cells_V": {"mean": -0.259, "standard_error": 0.069, "cells": 128, "mean_from_the_stack_with_no_layer": 0.006}, "r2SCAN": {"vacuum_step_hafnia_less_silica_eV": -1.118, "slab_gap_eV": 3.97, "highest_filled_state_shares": {"Si": 0.02, "O": 0.95, "Hf": 0.0, "Dy": 0.03, "B": 0.0}, "lowest_empty_state_shares": {"Si": 0.0, "O": 0.4, "Hf": 0.6, "Dy": 0.0, "B": 0.0}, "threshold_shift_V": -0.41, "largest_force_left_eV_per_angstrom": 0.147, "dopants": {"B": {"effective_coordination_number": 3.47, "oxygen_bond_angstrom": 1.431, "share_of_its_oxygens_on_Si": 0.0, "share_of_its_oxygens_on_Hf": 1.0}, "Dy": {"effective_coordination_number": 5.4, "oxygen_bond_angstrom": 2.279, "share_of_its_oxygens_on_Si": 0.5, "share_of_its_oxygens_on_Hf": 0.54}}, "Si_O_Si_bridges": 42, "oxygens_on_one_Si": 12, "O_O_bonds": 0}, "structure_from_the_learned_potentials": {"cell_angstrom": [10.5, 10.5, 29.0], "elements": "Si O O O O O O O O O Si O Si O O Si Si Si O O O O Si O O O O O Si O O Si O O O Si Si O O O O O O O O Si O Si O O Si Si Si O Si Si Si Si O O Si O O Si O O O Si O O Si O O O Hf Hf Hf O O Hf Hf O O O O Hf O O O Hf O O Hf O O O Hf O O Hf Hf Hf O Hf O O O O Hf O Hf O O O Hf Hf O O O O Hf O Hf O Hf O O O O Hf O O O O O O O Hf O O O O Hf Hf O Dy Dy Dy O O B O Dy B O O O O O O Dy Dy O O", "tags": "10111111100010110000100100100100111111000100100010111111100011001100011121121111111122221112121212122121122122222111212221212212122211211121122211111111111111111111", "positions_angstrom": [[9.681, 4.657, 16.275], [1.604, 3.578, 8.688], [9.028, 1.661, 9.594], [10.266, 3.5, 10.739], [9.911, 6.824, 11.862], [8.104, 9.734, 9.942], [7.189, 10.449, 12.426], [7.73, 5.473, 12.096], [5.54, 9.446, 10.6], [5.848, 6.997, 9.05], [1.526, 3.075, 7.155], [8.261, 9.441, 5.423], [9.16, 2.351, 11.024], [1.726, 1.472, 7.089], [4.636, 4.819, 18.508], [2.721, 7.89, 13.456], [8.939, 3.014, 6.07], [4.393, 4.19, 7.097], [9.164, 0.213, 7.546], [5.529, 4.785, 6.038], [3.795, 0.927, 10.504], [5.599, 0.946, 6.252], [9.341, 0.075, 5.929], [10.234, 9.561, 13.173], [7.541, 5.536, 7.608], [2.897, 3.779, 6.491], [3.924, 2.096, 12.938], [0.413, 10.182, 5.667], [8.28, 0.438, 8.867], [1.814, 7.675, 12.113], [4.138, 5.215, 8.329], [7.196, 8.347, 6.056], [1.463, 5.325, 10.906], [7.392, 7.978, 11.747], [0.502, 10.0, 10.472], [0.336, 0.019, 12.032], [1.431, 9.062, 9.493], [5.702, 4.024, 12.934], [1.435, 9.415, 7.907], [3.192, 10.084, 6.019], [8.231, 4.339, 5.366], [9.744, 1.284, 12.11], [5.116, 2.912, 7.792], [6.744, 0.899, 8.582], [8.433, 6.648, 9.75], [7.1, 5.345, 6.048], [7.702, 2.66, 7.093], [7.386, 6.855, 8.552], [2.959, 9.047, 10.012], [7.171, 6.848, 5.368], [1.263, 3.826, 10.255], [4.992, 5.715, 9.648], [3.002, 1.565, 11.761], [7.771, 2.95, 11.575], [4.246, 10.005, 9.842], [8.362, 6.749, 11.359], [7.052, 9.485, 11.179], [1.708, 10.411, 6.651], [7.702, 8.119, 7.585], [9.097, 1.572, 5.278], [6.768, 4.226, 11.715], [6.04, 4.551, 10.275], [4.488, 10.1, 8.248], [6.295, 1.896, 7.39], [0.832, 7.559, 9.679], [1.787, 0.681, 12.334], [5.653, 8.899, 6.073], [4.717, 10.113, 6.639], [10.487, 3.394, 6.58], [2.375, 3.017, 11.153], [0.876, 6.843, 11.122], [4.081, 6.069, 10.877], [4.814, 6.028, 23.722], [1.374, 6.079, 20.123], [2.865, 4.212, 19.637], [6.253, 9.531, 22.195], [0.076, 2.63, 18.19], [7.817, 8.558, 14.608], [9.213, 1.045, 17.915], [7.855, 0.96, 19.547], [2.887, 7.773, 19.602], [6.369, 0.828, 18.146], [9.173, 2.662, 19.749], [6.339, 5.913, 19.975], [2.372, 6.03, 23.671], [1.003, 2.53, 22.19], [10.065, 9.53, 23.722], [5.138, 0.781, 21.904], [6.537, 2.593, 20.061], [5.49, 2.761, 17.995], [9.09, 6.1, 19.87], [10.387, 7.78, 21.907], [5.623, 9.214, 18.237], [5.139, 7.779, 21.908], [3.316, 4.125, 14.655], [10.388, 4.281, 21.906], [10.369, 9.879, 17.996], [2.372, 2.531, 23.663], [3.854, 5.992, 20.309], [8.919, 4.279, 23.299], [6.256, 2.53, 22.2], [8.044, 4.34, 19.689], [10.065, 6.03, 23.722], [8.219, 7.922, 19.61], [7.112, 3.971, 18.02], [5.138, 4.279, 21.908], [2.414, 0.778, 21.708], [4.536, 1.538, 16.321], [1.004, 6.031, 22.196], [2.373, 9.534, 23.668], [3.666, 4.278, 23.296], [7.624, 2.533, 23.678], [7.666, 4.276, 21.715], [9.876, 7.869, 18.192], [4.851, 2.857, 14.643], [0.353, 6.146, 18.427], [7.666, 0.786, 21.715], [1.383, 9.481, 19.916], [7.665, 7.78, 21.714], [4.814, 9.529, 23.719], [3.666, 0.778, 23.294], [9.086, 9.755, 19.664], [6.253, 6.029, 22.198], [10.173, 3.13, 16.142], [3.668, 7.778, 23.297], [7.623, 9.534, 23.668], [8.403, 5.398, 15.641], [2.416, 4.282, 21.709], [6.589, 9.487, 20.024], [8.918, 7.78, 23.298], [10.067, 2.529, 23.719], [10.387, 0.78, 21.904], [1.363, 2.53, 20.048], [4.983, 6.879, 15.876], [4.814, 2.528, 23.722], [0.353, 5.834, 16.176], [1.31, 0.913, 17.988], [2.534, 0.752, 19.582], [7.624, 6.031, 23.67], [1.601, 4.284, 18.116], [3.82, 9.702, 19.11], [2.416, 7.78, 21.713], [1.003, 9.53, 22.194], [8.919, 0.78, 23.298], [7.148, 7.864, 17.928], [9.964, 7.824, 14.966], [3.562, 4.722, 12.452], [2.899, 6.034, 15.826], [3.638, 6.539, 13.631], [3.755, 9.102, 13.501], [4.981, 6.003, 19.401], [5.578, 3.863, 16.162], [5.592, 8.316, 14.398], [5.445, 0.582, 15.854], [6.307, 1.046, 14.892], [1.714, 7.694, 14.736], [2.106, 7.167, 17.877], [10.007, 9.616, 16.072], [9.531, 4.587, 17.981], [3.811, 2.385, 19.165], [6.556, 5.775, 16.815], [8.374, 0.063, 14.205], [4.766, 7.354, 18.744], [5.378, 9.748, 16.215]]}, "structure_after_r2SCAN": {"cell_angstrom": [10.5, 10.5, 29.0], "elements": "Si O O O O O O O O O Si O Si O O Si Si Si O O O O Si O O O O O Si O O Si O O O Si Si O O O O O O O O Si O Si O O Si Si Si O Si Si Si Si O O Si O O Si O O O Si O O Si O O O Hf Hf Hf O O Hf Hf O O O O Hf O O O Hf O O Hf O O O Hf O O Hf Hf Hf O Hf O O O O Hf O Hf O O O Hf Hf O O O O Hf O Hf O Hf O O O O Hf O O O O O O O Hf O O O O Hf Hf O Dy Dy Dy O O B O Dy B O O O O O O Dy Dy O O", "tags": "10111111100010110000100100100100111111000100100010111111100011001100011121121111111122221112121212122121122122222111212221212212122211211121122211111111111111111111", "positions_angstrom": [[10.406, 5.046, 15.917], [1.604, 3.578, 8.688], [9.061, 1.675, 9.54], [10.284, 3.548, 10.708], [9.967, 6.833, 11.823], [8.176, 9.752, 9.967], [7.169, 10.337, 12.475], [7.828, 5.434, 12.006], [5.624, 9.431, 10.513], [5.848, 6.997, 9.05], [1.526, 3.075, 7.155], [8.261, 9.441, 5.423], [9.209, 2.371, 10.96], [1.726, 1.472, 7.089], [5.44, 5.321, 18.048], [2.882, 8.046, 13.285], [8.939, 3.014, 6.07], [4.393, 4.19, 7.097], [9.164, 0.213, 7.546], [5.529, 4.785, 6.038], [3.888, 0.933, 10.516], [5.599, 0.946, 6.252], [9.341, 0.075, 5.929], [10.334, 9.556, 12.989], [7.541, 5.536, 7.608], [2.897, 3.779, 6.491], [3.977, 2.2, 12.931], [0.413, 10.182, 5.667], [8.28, 0.438, 8.867], [1.808, 7.806, 12.05], [4.138, 5.215, 8.329], [7.196, 8.347, 6.056], [1.518, 5.346, 10.907], [7.411, 7.946, 11.748], [0.587, 10.086, 10.363], [0.451, 0.054, 11.92], [1.49, 9.055, 9.47], [5.743, 4.09, 12.714], [1.435, 9.415, 7.907], [3.192, 10.084, 6.019], [8.231, 4.339, 5.366], [9.827, 1.307, 12.039], [5.116, 2.912, 7.792], [6.744, 0.899, 8.582], [8.466, 6.698, 9.723], [7.1, 5.345, 6.048], [7.702, 2.66, 7.093], [7.386, 6.855, 8.552], [3.011, 9.036, 9.999], [7.171, 6.848, 5.368], [1.293, 3.851, 10.25], [5.035, 5.686, 9.619], [3.095, 1.595, 11.761], [7.8, 2.919, 11.5], [4.292, 10.0, 9.844], [8.428, 6.751, 11.335], [7.096, 9.462, 11.156], [1.708, 10.411, 6.651], [7.702, 8.119, 7.585], [9.097, 1.572, 5.278], [6.844, 4.237, 11.55], [6.175, 4.554, 10.097], [4.488, 10.1, 8.248], [6.295, 1.896, 7.39], [0.871, 7.564, 9.645], [1.888, 0.682, 12.312], [5.653, 8.899, 6.073], [4.717, 10.113, 6.639], [10.487, 3.394, 6.58], [2.385, 3.004, 11.129], [0.93, 6.877, 11.104], [4.167, 5.964, 10.89], [5.669, 6.504, 23.282], [2.192, 6.533, 19.701], [3.693, 4.712, 19.204], [7.108, 10.007, 21.756], [0.886, 3.068, 17.795], [8.198, 8.718, 14.576], [10.018, 1.557, 17.519], [8.698, 1.414, 19.121], [3.682, 8.256, 19.192], [7.217, 1.247, 17.702], [9.978, 3.131, 19.36], [7.154, 6.397, 19.533], [3.227, 6.506, 23.231], [1.857, 3.006, 21.75], [10.92, 10.005, 23.282], [5.993, 1.256, 21.464], [7.367, 3.057, 19.606], [6.299, 3.169, 17.622], [9.912, 6.588, 19.425], [11.242, 8.256, 21.468], [6.416, 9.646, 17.861], [5.994, 8.254, 21.469], [3.702, 4.256, 14.709], [11.243, 4.756, 21.466], [11.102, 10.35, 17.457], [3.227, 3.006, 23.224], [4.686, 6.468, 19.893], [9.774, 4.754, 22.859], [7.111, 3.005, 21.76], [8.832, 4.806, 19.225], [10.92, 6.505, 23.282], [9.002, 8.372, 19.146], [7.882, 4.456, 17.56], [5.993, 4.754, 21.468], [3.269, 1.253, 21.268], [5.079, 1.825, 16.216], [1.858, 6.506, 21.756], [3.227, 10.009, 23.229], [4.521, 4.753, 22.856], [8.478, 3.008, 23.238], [8.521, 4.751, 21.275], [10.621, 8.302, 17.58], [5.207, 3.067, 14.48], [1.107, 6.608, 18.043], [8.521, 1.261, 21.275], [2.22, 9.947, 19.531], [8.52, 8.255, 21.274], [5.668, 10.004, 23.28], [4.521, 1.254, 22.854], [9.915, 10.184, 19.154], [7.108, 6.504, 21.758], [10.938, 3.549, 15.754], [4.522, 8.254, 22.858], [8.478, 10.009, 23.229], [9.147, 5.832, 15.293], [3.271, 4.757, 21.27], [7.438, 9.946, 19.609], [9.772, 8.255, 22.858], [10.922, 3.004, 23.279], [11.242, 1.255, 21.464], [2.178, 3.013, 19.579], [5.505, 7.077, 15.296], [5.669, 3.003, 23.282], [1.06, 6.22, 15.841], [2.095, 1.328, 17.542], [3.34, 1.205, 19.133], [8.478, 6.506, 23.231], [2.457, 4.828, 17.649], [4.652, 10.17, 18.772], [3.27, 8.255, 21.274], [1.858, 10.006, 21.754], [9.774, 1.255, 22.859], [7.9, 8.286, 17.505], [10.377, 8.116, 14.9], [3.521, 4.68, 12.453], [3.442, 6.271, 15.69], [3.368, 6.497, 13.519], [4.12, 9.013, 13.011], [5.788, 6.484, 18.961], [6.276, 4.132, 15.753], [6.036, 8.712, 14.015], [5.943, 0.906, 15.628], [6.75, 1.386, 14.644], [2.085, 8.332, 14.656], [2.831, 7.679, 17.509], [10.336, 10.177, 15.678], [10.326, 4.989, 17.622], [4.629, 2.874, 18.807], [7.168, 6.172, 16.282], [8.71, 0.223, 14.088], [5.543, 7.811, 18.285], [5.871, 10.058, 15.904]]}, "notes_on_the_results": {"known_limit": "Where our DFT code holds a lanthanide's 4f shell in the core, it uses pslibrary's PAW files with an added f projector. That projector was set by agreement with VASP, so a repeat in VASP isn't wholly independent. "}, "run_times": ["melt and quench of 2 cells with the learned potential PET-MAD, 64 runs (164 atoms): 3,274 to 5,510 s each on 4 vCPUs (AMD EPYC).", "r²SCAN relaxation in our DFT code, 128 runs (164 atoms): 138 to 979 s each on 16 vCPUs (AMD EPYC, Intel Xeon).", "HSE06 single point in our DFT code, 4 runs (164 atoms): 504 to 807 s each on 16 vCPUs (AMD EPYC)."]}